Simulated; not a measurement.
{"formula": "Ba3WO5Cl2", "space_group": "Cmcm", "property": "large polarons", "method": {"name": "r²SCAN, by Fröhlich's model and Feynman's solution of it, from the band masses, the Born charges and the vibrations at Γ", "program": "dft", "known_error": "In our tests on six simple semiconductors and halides, the electrons' coupling lay within 20% of the value that follows from measurements in five (listed by Devreese, arXiv:cond-mat/0004497) and was half of it in CuCl (whose measured phonon we took from memory), and holes, edges of d or f bands and compounds of Pb, Bi or Po weren't tested."}, "notes": ["Spin–orbit coupling is left out. Where an edge is made of the levels of W, other than s levels, it can change that carrier's mass severalfold, and the other values change with the mass.", "Masses are in electron masses, at the polar phonons' energy from each band edge, and α is the Fröhlich coupling. The model leaves out short-range forces, which can trap a carrier whatever its α.", "Here k is in the reciprocal vectors of the cell that is given.", "The remaining notes are on the crystal's structure and ground state.", "In a wide-gap oxide of Ti, V, Nb, Ta, Mo or W, the gap in r²SCAN is typically 0 to 15% below the measured edge of absorption, by our tests."], "structure": {"cell": {"a": 5.816, "b": 13.822, "c": 11.526}, "sites": [["Ba", "4c", 0, 0.0933, 0.25], ["Ba", "8f", 0, 0.3478, 0.0428], ["W", "4c", 0, 0.7563, 0.25], ["O", "4c", 0, 0.8825, 0.25], ["O", "16h", 0.2229, 0.2792, 0.637], ["Cl", "4a", 0, 0, 0], ["Cl", "4c", 0, 0.5065, 0.25]], "relaxed_in": "r²SCAN", "starting_structure": "a calculated one from the Materials Project"}, "values": {"electron_frohlich_coupling": 9.73, "electron_polaron_binding_meV": null, "electron_polaron_mass_m_e": null, "hole_frohlich_coupling": 9.99, "hole_polaron_binding_meV": null, "hole_polaron_mass_m_e": null, "mean_longitudinal_polar_phonon_meV": 29}, "ground_state": {"method": "r²SCAN", "program": "dft", "energy_above_hull_meV_per_atom": 0, "magnetic_order": "none"}, "notes_on_the_results": {"notes": ["ε∞ is 3.33 and ε₀ is too large to be sure of, and 1/ε∞ − 1/ε₀, as a mean over directions, is 0.239. The longitudinal polar modes that screen most lie between 6 and 82 meV. One mean stands for them only roughly.", "Electrons, at a point near k = (0, 0.35, 0): the conductivity mass is 2.4, and α uses ⟨√m⟩² = 2.9. Summed over the polar modes, α is 9.73, and with a mean phonon of 29 meV the length √(ħ/2mω) is 6.8 Å. The polaron is bound by 370 meV, and its mass is 400. With the band's anisotropy, the coupling adds to the polaron's mass, to first order, as α = 12.66 would in a round band. By direction and band, the masses run from about 1.4 to 20 or more, so one mass stands for them only roughly. The polaron's binding and mass count as no value, since so strongly coupled a carrier may well trap itself and hop, which a large polaron's model doesn't describe.", "Holes, at Γ: the conductivity mass is 2.4, and α uses ⟨√m⟩² = 3.1. Summed over the polar modes, α is 9.99, and with a mean phonon of 29 meV the length √(ħ/2mω) is 6.5 Å. The polaron is bound by 386 meV, and its mass is 600. With the band's anisotropy, the coupling adds to the polaron's mass, to first order, as α = 14.02 would in a round band. By direction and band, the masses run from about 1.3 to 44 or more, so one mass stands for them only roughly. The polaron's binding and mass count as no value, since so strongly coupled a carrier may well trap itself and hop, which a large polaron's model doesn't describe. Many carriers would lie further from the edge than the band was followed, so the conductivity mass and the polaron's mass are rough.", "Each band within 0.12 eV of an edge is calculated out to 0.4 Å⁻¹ from it, and interpolated smoothly between the calculated directions. The conductivity mass is from the carriers' mean squared speed in those bands, by Boltzmann's weights. Their kT is set to two fifths of the phonons' energy, so that a parabolic band's current would be carried at that energy.", "For the coupling and the range of masses, a band is taken as a parabola in each direction, which understates α and the polaron's mass where it flattens further out. Where it doesn't reach the phonons' energy, the parabola is fitted where it comes nearest to that, and is rough. In the coupling, a split-off band counts by its Boltzmann factor at 300 K, or is left out if it's over 0.04 eV away and flat in some direction. A polaron's mass is the conductivity mass times the factor that Feynman's whole solution gives for the ellipsoid that best fits its band."]}, "run_times": {"this_property": ["r²SCAN DFPT Γ-point phonons, permittivity and Born charges with their ground state (22 atoms, 24 k-points, further k-points of its own for the field's response): 54 s on 16 vCPUs (AMD EPYC).", "r²SCAN single point with band energies, 2 runs (22 atoms, 24 k-points): 15 s (bands at 56 k-points) and 26 s (bands at 98 k-points) on 16 vCPUs (AMD EPYC).", "Together these used 25 vCPU-minutes."]}}